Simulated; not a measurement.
{"title": "On chlorinated monoclinic HfO₂(-111), with 9.2 Cl per nm², one Hf atom takes 2 acac in exchange for the surface's halide", "sort": "ligand exchange", "process": "A model of a step in thermal atomic layer etching. Materials and reagents are varied systematically, so this pair needn't be a known or workable etch.", "surface": "chlorinated monoclinic HfO₂(-111), with 9.2 Cl per nm². The reacting atom is one of the top Hf atoms, chosen for its bonds to Cl. As prepared it has 4 O and 3 Cl as neighbours, of which no Cl is terminal. But the starting surface here is a rebuilt form that a search found, 0.76 eV below the prepared one in r²SCAN+rVV10, in which the Hf atom has already come out onto the surface, 3.2 Å from its site, and has 5 Cl and 1 O as neighbours. Some O and Cl have also changed sites.", "notation": "Each energy is that of its equation's right side less the left, so it's negative where energy is released. What isn't in square brackets is a gas. acac is acetylacetonate.", "series": [{"series": "On chlorides, heavier halides and chlorinated surfaces, a metal atom takes 2 acac in exchange for the surface's halide", "what_changes": "the surface", "here": "chlorinated monoclinic HfO₂(-111), with 9.2 Cl per nm²"}, {"series": "On surfaces of HfO₂ that end in a halide, a metal atom takes 2 acac in exchange for the surface's halide", "what_changes": "the face or the site", "here": "chlorinated monoclinic HfO₂(-111), with 9.2 Cl per nm²"}, {"series": "On chlorinated monoclinic HfO₂(-111), with 9.2 Cl per nm², one Hf atom takes 2 of an anionic ligand in exchange for the surface's halide", "what_changes": "the ligand", "here": "acac"}, {"series": "On chlorinated monoclinic HfO₂(-111), with 9.2 Cl per nm², one Hf atom takes one acac after another", "what_changes": "their number", "here": 2}], "method": {"slab": "The slab was cut from the bulk crystal, with 3 trilayers, of which the lowest is held. Some of the top layer's O were each exchanged for two Cl, at places that were sought with the learned potential PET-MAD and ranked in r²SCAN+rVV10. Its back has the same ending, which is held too. For this record DFT relaxed all but the 42 held atoms of the slab's 120 (Hf₃₆O₆₀Cl₂₄), in a periodic cell of 11.87 by 12.09 Å at 114° (1.31 nm²) that is 30 Å high.", "dft": "Plane-wave PAW DFT in our DFT code, with a cutoff of 570 eV (around which the plane waves fade out), the Γ point alone, Gaussian smearing of 0.02 eV and a dipole correction. Each gas is one molecule in a box, at the same cutoff. Structures were converged on r²SCAN+rVV10's own forces, to 0.03 eV/Å unless a doubt says otherwise, by our optimiser, in which a learned potential only chooses the next point. Each energy is then a single point with a search for lower electronic states, magnetic ones included. The values in HSE06-D3(BJ), rev-vdW-DF2, RPBE and ωB97M-V are such single points on r²SCAN+rVV10's structures, and not those methods' own minima or saddles. RPBE has no dispersion term, so can put a state that dispersion binds, as it does a large adsorbed molecule, far too high.", "search": "Each changed surface was searched with the potential PET-MAD-S 1.6, learned from r²SCAN without spin, with D3(BJ) added, in 288 to 528 relaxations from random starts, short hot dynamics, ligands placed anew and hops of anions. Only forms in which every ligand is whole and bonded to the reacting atom, and no other metal atom has moved by over 1.6 Å, were counted. Those counts include a deeper search, from new starts and with more moves of anions, for the starting surface, the surface with 1 acac on its Hf atom and 1 Cl fewer, the surface with 2 acac on its Hf atom and 2 Cl fewer and the surface without its Hf atom and 4 Cl. The prepared surface stays the start unless DFT puts another form over 0.1 eV lower. The vacancy was also searched without the limit on moves, which gained 0.1 eV at most. More starts were then made from these states' forms and their relatives' (with other ligands, or more or fewer, on this slab or a like one), and most were first relaxed and ranked with a second learned potential. Such a start led DFT to the given form of [the starting surface] and [the surface with 1 acac on its Hf atom and 1 Cl fewer]. This record's counts and times leave out that ranking, and the starts that weren't kept. Molecules' shapes and spins were searched with the learned potential OrbMol-v2. DFT relaxed the lowest one or few of each, and its own lowest is given. A lower form may exist."}, "known_errors": ["This sort missed our check against the temperatures at which chlorosilanes and TiCl₄ begin to etch fluoride powders, which tests only an order. Over 17 cases, the energy of an atom's whole removal from one flat face in r²SCAN+rVV10 put 28 of 38 like pairs (74%) in the measured order, where the mark was 75% and chance gives 50%. Those cases rest on seven slabs, and no other ligand or sort of surface was tested.", "A search with twice the effort and another seed led DFT to a form of one of the changed surfaces over 0.1 eV lower in 11 of 46 repeated cases (by up to 1.33 eV). Those repeats were made without any deeper search. On halides, slabs with 1.5 to 2.1 times the atoms changed 12 cases' energies by 0.076 eV on average (2.1% of their mean size), and by at most 0.22. VASP, on the same structures and where it found the same total moments, changed 26 cases' energies by 0.035 eV on average (1.3% of their mean size), and by at most 0.18. A finer k-mesh changed 24 cases' energies by 0.007 eV on average (0.2% of their mean size), and by at most 0.08.", "With two or more ligands on the atom, one search alone can miss a far lower form. ", "Molecules and crystals passed our check of the changes between like cases, against measured or tabulated enthalpies, which include the vibrations that these energies lack. r²SCAN+rVV10's mean errors, with their shares of the enthalpies' mean size, were 0.17 eV (5%) for 19 sublimations of halides, 0.10 eV (9%) for 13 gaseous dimers and adducts, 0.31 eV (33%) for 9 gas reactions that each exchange two to four F for Cl (half of it from InF₃ alone) and 0.33 eV (35%) for 4 reactions that form gaseous acetylacetonates. In the first two groups its values mostly lie above the enthalpies. On r²SCAN+rVV10's structures the four shares were 4, 8, 50 and 52% in HSE06-D3(BJ); 11, 10, 39 and 46% in rev-vdW-DF2; 43, 42, 41 and 53% in RPBE; 4, 5, 35 and 24% in ωB97M-V.", "Energies are electronic ones, extrapolated to no smearing, with no zero-point, thermal or entropy terms and no spin–orbit coupling. They hold for this slab and coverage, and the slab's size wasn't varied for this case.", "These are differences between minima. No barrier was calculated, nor any decomposition of the ligands, and each gas is the one written molecule, though some would condense or form larger ones."], "doubts": ["Its Cl are crowded, as close as about 3 Å, so taking one off also releases strain."], "values": [{"quantity": "energy to take up the last ligand from its acid", "definition": "[the surface with 1 acac on its Hf atom and 1 Cl fewer] + Hacac → [the surface with 2 acac on its Hf atom and 2 Cl fewer] + HCl", "eV": {"r²SCAN+rVV10": -0.21, "HSE06-D3(BJ)": -0.23, "rev-vdW-DF2": -0.1, "RPBE": 1.0, "ωB97M-V": -0.35}, "agreement": "The 4 methods with dispersion agree on the sign, and span 0.25 eV, or 119% of r²SCAN+rVV10's value. RPBE, without dispersion, has the opposite sign to r²SCAN+rVV10."}, {"quantity": "energy for the atom to leave with its ligands", "definition": "[the surface with 2 acac on its Hf atom and 2 Cl fewer] → [the surface without its Hf atom and 4 Cl] + HfCl₂(acac)₂", "eV": {"r²SCAN+rVV10": 1.98, "HSE06-D3(BJ)": 2.32, "rev-vdW-DF2": 1.52, "RPBE": -1.36, "ωB97M-V": 2.32}, "agreement": "The 4 methods with dispersion agree on the sign, and span 0.80 eV, or 40% of r²SCAN+rVV10's value. RPBE, without dispersion, has the opposite sign to r²SCAN+rVV10."}, {"quantity": "energy for the atom to leave as its plain halide", "definition": "[the starting surface] → [the surface without its Hf atom and 4 Cl] + HfCl₄", "eV": {"r²SCAN+rVV10": 2.27, "HSE06-D3(BJ)": 2.53, "rev-vdW-DF2": 1.85, "RPBE": 0.02, "ωB97M-V": 2.51}, "agreement": "The 4 methods with dispersion agree on the sign, and span 0.68 eV, or 30% of r²SCAN+rVV10's value."}, {"quantity": "energy of the whole removal from this site", "definition": "[the starting surface] + 2 Hacac → [the surface without its Hf atom and 4 Cl] + HfCl₂(acac)₂ + 2 HCl", "eV": {"r²SCAN+rVV10": 1.28, "HSE06-D3(BJ)": 1.68, "rev-vdW-DF2": 1.05, "ωB97M-V": 1.33}}], "notes": ["With 2 acac, 1 of the surface's own O has changed site. That state's energy includes this, on which the methods can differ much.", "With 2 acac, the Hf atom has moved 2.2 Å from its place in the rebuilt surface.", "Around the vacancy, 1 of the surface's own O has changed site. That state's energy includes this, on which the methods can differ much."], "states": {"about": "All of these are r²SCAN+rVV10's, unless a key names another method. An atom's number is its place in the cell, and a bonded neighbour is any atom within about 1.3 times the sum of the covalent radii. A slab's gap and edges are those of the whole thin slab at its k-points, surface states and underside included, so they aren't the material's own. Where a molecule has no bound empty level, its LUMO is a state of its box. The dipole is the whole cell's, and is positive where its positive end is on top. Numbers differ from state to state. Positions are those of the reacting atom, its ligands and their bonded neighbours, or of the atoms around a vacancy, with the vacuum along +z.", "each": [{"state": "the starting surface", "formula": "Hf₃₆O₆₀Cl₂₄", "other_starts_relaxed_by_dft_lie_higher_by_eV": [0.72, 0.72, 0.75, 0.76], "bonded_neighbours_Å": {"Hf107": "O104 2.06, Cl109 2.29, Cl110 2.34, Cl120 2.50, Cl114 2.52, Cl116 2.86"}, "bonds_that_tie_it_to_the_surface_Å": {"Hf107": [2.06, 2.5, 2.52, 2.86]}, "bader_charges_e": {"Hf107": 2.5}, "gap_eV": {"r²SCAN+rVV10": 3.55, "HSE06-D3(BJ)": 4.51}, "band_edges_from_the_vacuum_eV": {"r²SCAN+rVV10": {"highest_filled": -7.9, "lowest_empty": -4.36}, "HSE06-D3(BJ)": {"highest_filled": -8.5, "lowest_empty": -4.0}}, "dipole_e_Å": -0.1, "positions_Å": "O104 6.71 9.08 15.71; Hf107 6.29 8.54 17.65; Cl109 7.94 8.76 19.23; Cl110 4.61 7.65 19.00; Cl114 7.03 6.25 16.92; Cl116 3.93 8.69 16.04; Cl120 5.54 10.93 17.63"}, {"state": "the surface with 1 acac on its Hf atom and 1 Cl fewer", "formula": "Hf₃₆C₅H₇O₆₂Cl₂₃", "other_starts_relaxed_by_dft_lie_higher_by_eV": [0.16, 0.36, 0.39, 1.46, 1.53, 1.54, 1.7], "bonded_neighbours_Å": {"Hf107": "O120 2.03, O104 2.06, O126 2.08, Cl109 2.34, Cl119 2.59, Cl113 2.88, Cl114 2.96"}, "bonds_that_tie_it_to_the_surface_Å": {"Hf107": [2.06, 2.59, 2.88, 2.96]}, "ligands'_bonds_to_metal_atoms_Å": ["acac: O120–Hf107 2.03, O126–Hf107 2.08"], "rise_from_its_starting_place_Å": 0.23, "bader_charges_e": {"Hf107": 2.63, "O120": -1.24, "O126": -1.24, "sum over the ligands": -0.59}, "gap_eV": {"r²SCAN+rVV10": 3.38, "HSE06-D3(BJ)": 4.22}, "dipole_e_Å": 0.94}, {"state": "the surface with 2 acac on its Hf atom and 2 Cl fewer", "formula": "Hf₃₆C₁₀H₁₄O₆₄Cl₂₂", "other_starts_relaxed_by_dft_lie_higher_by_eV": [0.0, 0.11, 2.3, 2.3, 2.36, 2.36], "bonded_neighbours_Å": {"Hf107": "O125 2.05, O133 2.06, O119 2.06, O104 2.09, O139 2.12, Cl112 2.55, Cl118 3.06"}, "bonds_that_tie_it_to_the_surface_Å": {"Hf107": [2.09, 2.55, 3.06]}, "ligands'_bonds_to_metal_atoms_Å": ["acac: O119–Hf107 2.06, O125–Hf107 2.05", "acac: O133–Hf107 2.06, O139–Hf107 2.12"], "rise_from_its_starting_place_Å": 0.23, "bader_charges_e": {"Hf107": 2.71, "O119": -1.23, "O125": -1.24, "O133": -1.24, "O139": -1.24, "sum over the ligands": -1.21}, "gap_eV": {"r²SCAN+rVV10": 3.5, "HSE06-D3(BJ)": 4.37}, "band_edges_from_the_vacuum_eV": {"r²SCAN+rVV10": {"highest_filled": -6.04, "lowest_empty": -2.55}, "HSE06-D3(BJ)": {"highest_filled": -6.56, "lowest_empty": -2.19}}, "dipole_e_Å": 1.27, "positions_Å": "O104 3.80 9.17 15.83; Hf107 4.16 8.91 17.88; Cl112 5.22 11.18 17.47; Cl118 6.66 8.61 16.12; O119 2.86 9.98 19.05; C120 1.78 9.73 19.70; C121 1.11 10.90 20.31; C122 1.25 8.44 19.79; C123 1.71 7.39 19.00; C124 1.22 6.00 19.14; O125 2.63 7.58 18.11; H126 1.84 11.52 20.84; H127 0.30 10.62 20.98; H128 0.70 11.52 19.50; H129 0.39 8.27 20.43; H130 0.36 5.93 19.79; H131 2.04 5.39 19.54; H132 0.97 5.59 18.16; O133 5.22 7.15 18.11; C134 6.41 6.89 18.53; C135 7.04 5.65 18.01; C136 7.10 7.72 19.41; C137 6.52 8.88 19.93; C138 7.25 9.75 20.89; O139 5.35 9.27 19.59; H140 6.57 5.36 17.07; H141 6.85 4.81 18.69; H142 8.12 5.77 17.91; H143 8.10 7.45 19.70; H144 8.17 9.29 21.24; H145 6.60 10.01 21.72; H146 7.49 10.68 20.37"}, {"state": "Hacac", "formula": "C₅H₈O₂", "bonded_neighbours_Å": {"H1": "O8 1.03"}, "bader_charges_e": {"H1": 0.65, "O8": -1.2}}, {"state": "HCl", "formula": "HCl", "bonded_neighbours_Å": {"H1": "Cl2 1.28"}, "bader_charges_e": {"H1": 0.29, "Cl2": -0.29}}, {"state": "the surface without its Hf atom and 4 Cl", "formula": "Hf₃₅O₆₀Cl₂₀", "other_starts_relaxed_by_dft_lie_higher_by_eV": [0.0, 0.34, 0.34, 0.5], "bonded_neighbours_Å": {"Cl115": "Hf94 2.48, Hf101 2.60", "O104": "Hf88 1.93, Hf101 1.98", "Hf101": "O104 1.98, O98 1.98, O77 2.00, O93 2.15, O87 2.29, Cl115 2.60", "Hf94": "O99 2.06, O85 2.11, O82 2.12, O93 2.16, O73 2.22, Cl115 2.48, Cl111 2.68", "Cl108": "Hf59 2.53, Hf89 2.55", "Cl109": "Hf95 2.54, Hf100 2.62", "Hf89": "O105 2.04, O80 2.05, O85 2.20, O83 2.25, O71 2.34, Cl114 2.38, Cl108 2.55", "Hf88": "O104 1.93, O84 2.08, O92 2.14, O79 2.20, O72 2.24, O87 2.26, Cl113 2.69"}, "gap_eV": {"r²SCAN+rVV10": 3.48, "HSE06-D3(BJ)": 4.45}, "dipole_e_Å": 0.34, "positions_Å": "Hf88 2.24 9.04 14.48; Hf89 7.80 5.41 14.71; Hf94 8.46 9.37 14.71; Hf101 5.12 10.62 14.81; O104 3.85 9.27 15.52; Cl108 5.81 6.82 13.96; Cl109 3.71 5.14 16.27; Cl115 6.57 9.03 16.29"}, {"state": "HfCl₂(acac)₂", "formula": "HfC₁₀H₁₄O₄Cl₂", "other_starts_relaxed_by_dft_lie_higher_by_eV": [0.15], "bonded_neighbours_Å": {"Hf1": "O10 2.06, O18 2.07, O4 2.14, O24 2.14, Cl3 2.38, Cl2 2.38"}, "bader_charges_e": {"Hf1": 2.67, "Cl2": -0.68, "Cl3": -0.68, "O4": -1.25, "O10": -1.25, "O18": -1.25, "O24": -1.25}, "homo_lumo_gap_eV": {"r²SCAN+rVV10": 3.51, "HSE06-D3(BJ)": 4.32}, "positions_Å": "Hf1 10.01 11.43 7.69; Cl2 11.77 12.40 6.43; Cl3 8.25 11.45 6.09; O4 8.65 10.68 9.17; C5 8.07 11.21 10.17; C6 7.22 10.29 10.99; C7 8.18 12.56 10.51; C8 8.89 13.48 9.75; C9 8.93 14.93 10.12; O10 9.53 13.17 8.69; H11 6.43 9.88 10.36; H12 6.78 10.78 11.86; H13 7.83 9.44 11.32; H14 7.66 12.92 11.39; H15 8.51 15.52 9.30; H16 9.96 15.24 10.24; H17 8.37 15.14 11.03; O18 10.48 9.44 7.40; C19 11.14 8.54 8.04; C20 11.11 7.18 7.43; C21 11.85 8.80 9.21; C22 11.95 10.07 9.78; C23 12.79 10.29 10.99; O24 11.36 11.10 9.32; H25 11.67 6.45 8.01; H26 11.51 7.23 6.42; H27 10.07 6.85 7.34; H28 12.38 7.98 9.67; H29 13.57 11.02 10.75; H30 13.25 9.37 11.36; H31 12.18 10.74 11.78"}, {"state": "HfCl₄", "formula": "HfCl₄", "bonded_neighbours_Å": {"Hf1": "Cl5 2.30, Cl4 2.30, Cl2 2.30, Cl3 2.30"}, "bader_charges_e": {"Hf1": 2.39, "Cl5": -0.6}}]}, "run_times": ["r²SCAN+rVV10 relaxation in our DFT code, with the learned potential PET-MAD choosing the steps, 32 runs (115 to 146 atoms): 49 to 167 s each on 16 vCPUs (AMD EPYC, AMD EPYC 9755).", "r²SCAN+rVV10 single point in our DFT code, with a search for lower electronic states, 32 runs (115 to 146 atoms): 109 to 414 s each on 16 vCPUs (AMD EPYC, AMD EPYC 9755, Intel Xeon).", "search for low forms with the learned potential PET-MAD and D3(BJ), 4 runs (115 to 146 atoms): 1,893 to 2,936 s each on 16 vCPUs (AMD EPYC, Intel Xeon).", "search for low forms with the learned potential PET-MAD and D3(BJ), 5 runs (115 to 146 atoms): 1,703 to 2,855 s each on 32 vCPUs (AMD EPYC, Intel Xeon).", "rev-vdW-DF2 single point in our DFT code, with a search for lower electronic states, 5 runs (115 to 146 atoms): 59 to 230 s each on 16 vCPUs (AMD EPYC, AMD EPYC 9755).", "RPBE single point in our DFT code, with a search for lower electronic states, 5 runs (115 to 146 atoms): 42 to 152 s each on 16 vCPUs (AMD EPYC, AMD EPYC 9755).", "HSE06-D3(BJ) single point in our DFT code, with a search for lower electronic states, 2 runs (120 to 133 atoms): 22 to 27 s each on one H100.", "ωB97M-V single point in our DFT code, with a search for lower electronic states, 2 runs (120 to 133 atoms): 76 to 77 s each on one H100.", "HSE06-D3(BJ) single point in our DFT code, with a search for lower electronic states, 2 runs (115 to 146 atoms): 547 to 1,045 s each on 16 vCPUs (AMD EPYC).", "ωB97M-V single point in our DFT code, with a search for lower electronic states, 2 runs (115 to 146 atoms): 2,744 to 5,894 s each on 16 vCPUs (AMD EPYC, Intel Xeon).", "search for a molecule's low forms with the learned potential OrbMol-v2, 4 runs (2 to 31 atoms): 9 to 197 s each on 8 vCPUs (AMD EPYC, Intel Xeon).", "r²SCAN+rVV10 relaxation of a molecule in our DFT code, with the learned potential OrbMol-v2 choosing the steps, 5 runs (2 to 31 atoms): 13 to 116 s each on 16 vCPUs (AMD EPYC).", "r²SCAN+rVV10 single point of a molecule in our DFT code, with a search for lower electronic states, 3 runs (2 to 15 atoms): 37 to 48 s each on 8 vCPUs (AMD EPYC).", "rev-vdW-DF2 single point of a molecule in our DFT code, with a search for lower electronic states, 3 runs (2 to 15 atoms): 21 to 30 s each on 8 vCPUs (AMD EPYC).", "RPBE single point of a molecule in our DFT code, with a search for lower electronic states, 3 runs (2 to 15 atoms): 9 to 18 s each on 8 vCPUs (AMD EPYC).", "HSE06-D3(BJ) single point of a molecule in our DFT code, with a search for lower electronic states, 2 runs (15 to 31 atoms): 13 s each on one H200.", "ωB97M-V single point of a molecule in our DFT code, with a search for lower electronic states, 3 runs (5 to 31 atoms): 16 to 27 s each on one H200.", "HSE06-D3(BJ) single point of a molecule in our DFT code, with a search for lower electronic states (2 atoms): 17 s on 8 vCPUs (AMD EPYC).", "ωB97M-V single point of a molecule in our DFT code, with a search for lower electronic states (2 atoms): 60 s on 8 vCPUs (AMD EPYC).", "HSE06-D3(BJ) single point in our DFT code, with a search for lower electronic states (115 atoms): 23 s on one H200.", "ωB97M-V single point in our DFT code, with a search for lower electronic states (115 atoms): 60 s on one H200.", "r²SCAN+rVV10 single point of a molecule in our DFT code, with a search for lower electronic states, 2 runs (31 atoms): 78 to 104 s each on 16 vCPUs (AMD EPYC).", "rev-vdW-DF2 single point of a molecule in our DFT code, with a search for lower electronic states (31 atoms): 42 s on 16 vCPUs (AMD EPYC).", "RPBE single point of a molecule in our DFT code, with a search for lower electronic states (31 atoms): 29 s on 16 vCPUs (AMD EPYC).", "HSE06-D3(BJ) single point of a molecule in our DFT code, with a search for lower electronic states (5 atoms): 12 s on one H100."]}